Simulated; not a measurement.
{"formula": "ZrSe2", "space_group": "R-3m", "property": "effective masses", "method": {"name": "r²SCAN+rVV10 without spin–orbit coupling or phonons, as the bare bands' conductivity masses, averaged over each edge's carriers at 300 K", "program": "The DFT code and BoltzTraP2 26.3.1", "known_error": "In our tests against HSE06 with spin–orbit coupling, r²SCAN's mean masses were 8% off for the electrons of 12 semiconductors and 13% off for the holes of nine, which were mostly too light."}, "notes": ["A carrier's mass is the harmonic mean over directions.", "The distance to the next band is the least at one k-point, among the states within 0.1 eV of the edge.", "Spin–orbit coupling splits a degenerate valence top, and can make the holes' density-of-states mass lighter.", "Coordinates of k are in the reciprocal axes of the conventional cell."], "caution": "The crystal's structure or ground state is in some doubt; see the notes after the results.", "values": {"electron_mass_mₑ": 0.44, "electron_masses_by_direction_mₑ": {"in the ab plane": 0.37, "along c": 0.78}, "electron_density_of_states_mass_mₑ": 1.3, "effective_density_of_conduction_states_at_300_K_per_cm3": 3.8e+19, "conduction_bottom_at": "zone-boundary point k = (0, 0.5, 1)", "distance_to_the_next_conduction_band_eV": 2.19, "hole_mass_mₑ": 0.41, "hole_masses_by_direction_mₑ": {"in the ab plane": 0.32, "along c": 0.98}, "hole_density_of_states_mass_mₑ": 1.1, "effective_density_of_valence_states_at_300_K_per_cm3": 2.7e+19, "valence_top_at": "Γ", "distance_to_the_next_valence_band_eV": 0.0}, "structure": {"cell": {"a": 3.792, "c": 19.043}, "sites": [["Zr", "3a", 0, 0, 0], ["Se", "6c", 0, 0, 0.2511]], "relaxed_in": "r²SCAN+rVV10", "starting_structure": "a calculated one from the Alexandria database"}, "ground_state": {"method": "r²SCAN+rVV10", "program": "dft", "energy_above_hull_meV_per_atom": 10, "magnetic_order": "none"}, "notes_on_the_results": {"notes": ["Two bands meet at the valence top.", "The remaining notes are on the crystal's structure and ground state.", "The crystal lies 10 meV per atom above another structure of this formula, one from the Materials Project in space group P-3m1.", "At its size, the gap in r²SCAN+rVV10 is typically 20 to 40% too narrow, by our tests, and can be under half the real one."]}, "run_times": {"this_property": ["r²SCAN+rVV10 single point with band energies, 6 runs (3 atoms, 256 k-points): from 4 s (bands at 1 k-point) to 10 s (bands at 320 k-points) on 4 vCPUs (AMD EPYC), summing to 45 s.", "BoltzTraP2, band interpolation and Boltzmann transport (3 atoms, 4 bands, 598 irreducible k-points): 11 s on 4 vCPUs (Intel Xeon).", "Together these used 3.7 vCPU-minutes."]}}